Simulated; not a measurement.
{"formula": "CsBr2F11", "space_group": "I4/mcm", "property": "relaxed structure and formation energy", "method": {"name": "r²SCAN", "program": "dft", "known_error": "On oxides and halides in our tests, it missed measured formation enthalpies by 0.07 eV per atom and volumes by 1% on average. Its competing phases and elements may have used any of our builds. Put on one zero, their energies agreed within 0.13 meV per atom in nine of ten, but about one magnetic run in fifty ended in another state."}, "notes": ["A learned potential took the relaxation's first steps, and DFT finished it. No distortion of lower symmetry was looked for, except any that an order of spins or orbitals brings, so the crystal may be unstable against one.", "The hull is built from a list of measured and predicted phases of these elements, in the same method. Most of those were relaxed by a learned potential and then loosely by DFT, which in a few left the potential's cell as it was.", "A label such as F1 counts that element's sites, in the structure's order.", "The formation energy is relative to bcc Cs, solid Br₂ and F₂ molecules.", "The gap of a halide in r²SCAN is typically 25 to 35% too narrow, by our tests."], "structure": {"cell": {"a": 9.772, "c": 12.604}, "sites": [["Cs", "4a", 0, 0, 0.25], ["Br", "8h", 0.1581, 0.6581, 0], ["F", "4d", 0, 0.5, 0], ["F", "8h", 0.2845, 0.7845, 0], ["F", "32m", 0.0728, 0.2392, 0.3968]], "relaxed_in": "r²SCAN", "before_relaxation": {"source": "a calculated one from the Alexandria database", "space_group": "Ibam", "cell": {"a": 9.942, "b": 10.183, "c": 11.908}, "sites": [["Cs", "4a", 0, 0, 0.25], ["Br", "8j", 0.1461, 0.3429, 0], ["F", "4d", 0.5, 0, 0], ["F", "8j", 0.2341, 0.7114, 0], ["F", "16k", 0.0531, 0.2502, 0.111], ["F", "16k", 0.2494, 0.0766, 0.389]]}}, "values": {"formation_energy_eV_per_atom": -1.319, "energy_above_hull_meV_per_atom": 15, "cohesive_energy_eV_per_atom": 2.25, "band_gap_eV": 3.52, "gap_is_direct": true, "least_direct_gap_eV": 3.52, "density_g_per_cm3": 2.77, "volume_Å3_per_atom": 21.49, "magnetic_order": "none", "dimensions_of_bonding": 3, "is_polar": false, "nearest_neighbours_Å": {"Br–F": 1.75, "Cs–F": 3.07}, "neighbours": {"Cs": "8 F at 3.07 Å", "Br": "6 F (1 at 1.75, 4 at 1.84 and 1 at 2.18 Å)", "F1": "2 Br at 2.18 Å (180° apart)", "F2": "1 Br at 1.75 Å", "F3": "1 Br at 1.84 Å and 1 Cs at 3.07 Å"}, "lowest_mixture_of_other_formulas": [{"formula": "CsBrF6", "space_group": "R-3", "share_of_atoms": 0.571, "formation_energy_eV_per_atom": -1.589, "structure_is_from": "the Materials Project"}, {"formula": "BrF5", "space_group": "P-1", "share_of_atoms": 0.429, "formation_energy_eV_per_atom": -0.994, "structure_is_by_analogy": true}], "energy_above_that_mixture_meV_per_atom": 15}, "notes_on_the_results": {"notes": ["The crystal's relaxation began in space group Ibam with 28 atoms in the primitive cell, and ended within 0.03 Å of the higher symmetry of space group I4/mcm.", "Through its 6 F, Br shares a corner with 1 Br (Br–F–Br 180°). That count leaves out Cs.", "Another structure of this formula, one from Alexandria in space group Ibam, is level with the crystal, and has nearly the same volume.", "No moments survive from a start with parallel spins.", "The band gap is direct, at the zone-boundary point k = (0, 0, 1). The valence bands are as high at a point near k = (0.67, 0, 0), to within 0.01 eV. Here k is in the reciprocal axes of the conventional cell."]}, "run_times": {"relaxation_and_ground_state": ["The learned potential PET-MAD, first guess at the structure, which DFT may not use (28 atoms): 9 s on 4 vCPUs (Intel Xeon).", "r²SCAN single point (28 atoms, 16 k-points, spin-polarised): 25 s on 4 vCPUs (Intel Xeon).", "r²SCAN relaxation, 3 runs (28 atoms): from 5 s (16 k-points, 2 steps) to 9 s (16 k-points, 10 steps) on 16 vCPUs, summing to 21 s.", "r²SCAN single point with band energies, 2 runs (28 atoms, 16 k-points): 5 s (bands at 18 k-points) and 10 s (bands at 44 k-points) on 16 vCPUs (AMD EPYC).", "Together these used 12 vCPU-minutes."]}}